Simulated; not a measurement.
{"formula": "MgNi3B2", "space_group": "P6_422", "property": "dilute substitutional solute", "of": {"solute": "Si"}, "method": {"name": "r²SCAN supercell, relaxed in a fixed cell and corrected for its strain", "program": "dft", "known_error": "In pure non-magnetic metals, plain r²SCAN missed 22 measured heats of solution by 0.13 eV on average and up to 0.5, 32 changes of volume by 0.6 Å³ and up to 3.8, with transition metals' the worst, and 18 bindings with a vacancy by 0.07 eV and up to 0.2, and all three heats at saturation were 0.3 to 0.7 eV too high; no compound was checked."}, "notes": ["One atom of Si took the place of one of B or Ni or Mg in a supercell of 72 atoms that repeats every 9.7 Å, and the atoms were relaxed in the fixed cell. Each of four unlike sites was calculated.", "An element's sites are numbered in the order in which the structure lists them."], "caution": "Some of these results are doubtful; see the notes after them.", "values": {"replaces": "B", "heat_of_solution_from_its_element_eV": -0.23, "chemical_potential_of_the_replaced_atom_for_that_heat_from_its_element_eV": -0.82, "heat_of_solution_at_saturation_eV": 1.01, "change_of_volume_Å3_per_solute_atom": 10.4}, "structure": {"cell": {"a": 4.843, "c": 8.693}, "sites": [["Mg", "3a", 0, 0, 0], ["Ni", "3d", 0.5, 0, 0.5], ["Ni", "6f", 0.5, 0, 0.2076], ["B", "6i", 0.3868, 0.7736, 0]], "relaxed_in": "r²SCAN", "starting_structure": "a calculated one from the Materials Project"}, "ground_state": {"method": "r²SCAN", "program": "dft", "energy_above_hull_meV_per_atom": 0, "magnetic_order": "none"}, "notes_on_the_results": {"notes": ["Its heat of solution on B is −0.23 eV, counted from Si (space group Fd-3m), so dissolving it gives off heat. That is for the growth of the host that favours the solute most, with a chemical potential, counted from the element at 0 K, of −0.82 eV for B, in equilibrium with solid Mg₃Ni₇B₂ (structure by analogy) and solid Mg₃Ni₂₀B₆ from the Materials Project. The heat would be 0.57 eV on Ni1, 0.71 eV on Mg and 1.03 eV on Ni2, in the growth that favours each. So those differences needn't be site preferences. The Si prefers the site of B to that of Ni1 by 1.29 eV where the host is grown poorest in B, the site of B to that of Ni1 by 0.25 eV where it is poorest in Ni, and the site of B to that of Mg by 0.36 eV where it is poorest in Mg. At saturation the heat on B is 1.01 eV, with chemical potentials, counted from the elements at 0 K, of −0.52 eV for Si and −0.10 eV for B, in equilibrium with solid MgB₇ from the Materials Project, solid Ni₂Si from the Materials Project and solid Mg₆Ni₁₆Si₇ from the Materials Project. The higher the heat at saturation, the less dissolves.", "With the Si on B, relaxing moves the nearest atoms: 1 B by 0.15 Å outwards; 6 Ni by 0.10 Å outwards on average. The Si ends 0.02 Å off the site, and as nearest neighbours has 1 B at 2.07 Å and 6 Ni at 2.12 to 2.25 Å. By the cell's stress and the host's bulk modulus, each atom of Si would swell the crystal by 10.4 Å³, or 106% of a mean atom's volume. For the fixed cell's strain, 0.07 eV has been taken off its energy there. For a large misfit, larger cells changed the heats by up to 0.2 eV in our three tests, and may change them by more. This state has no moments, and no run started with one on the solute.", "On Ni1 the Si would change the volume by +2.4 Å³, and has 4 B at 2.34 Å and 6 Ni at 2.37 to 2.49 Å. On Mg it would change the volume by −1.3 Å³, and has 6 B at 2.29 to 3.28 Å, 12 Ni at 2.36 to 3.47 Å and 2 Mg at 2.85 Å. On Ni2 it would change the volume by +2.9 Å³, and has 4 B at 2.08 Å and 4 Ni at 2.35 to 2.48 Å.", "No site between the atoms was calculated. Each cell was relaxed again after the Si had been pushed 0.3 Å off its place, so that no symmetry could hold it. That lowered the cell's energy by 0.05 eV for the lone Si on Mg, and the results above are for that form. A lower form may still have been missed. Zero-point motion and the entropy of vibrations are left out."]}, "run_times": {"this_property": ["Choice of a supercell: 3 s on 16 vCPUs (AMD EPYC).", "r²SCAN single point, 13 runs: from 24 s (18 atoms, 768 k-points) to 4.8 min (72 atoms, 192 k-points) on 16 vCPUs (AMD EPYC), summing to 23 min.", "r²SCAN relaxation in a fixed cell, 13 runs (72 atoms, 3×3×3 k-mesh): from 41 s (4 steps) to 89 s (5 steps) on 16 vCPUs (AMD EPYC), summing to 13 min.", "Together these used 9.8 vCPU-hours.", "Its runs, timed or not, include those on the perfect crystal, but not any shared ones behind its elements' energies and its competing phases."]}}